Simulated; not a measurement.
{"formula": "Y3Ni2Au", "space_group": "P4/mmm", "property": "optical response and colour of a metal", "method": {"name": "r²SCAN", "program": "dft", "known_error": "In our tests on 21 metals, its reflectance near 633 nm missed the measured one by 4 percentage points in the median, but by 19 to 28 in copper, TiN and AuAl₂, and in an earlier test by 38 in VN."}, "notes": ["The spectrum is that of independent particles, without local fields or spin–orbit coupling. The free electrons' damping isn't calculated, but taken as 0.1 eV. The transitions between bands are smeared by 0.1 eV, and their lifetimes, which would smooth peaks and dips, are left out.", "A reflectance is a flat surface's at normal incidence, and the colour is that of its mirror reflection in daylight. They and ε are means over polarisations. The film is free-standing and has that mean ε, and the sunlight is AM1.5G. The sphere is far smaller than the wavelength, and a value for a range is a mean over photon energy.", "The lowest plasmon is taken as the first energy at which ε₁ rises through zero with an ε₂ under 2, or under 5 if that zero is sharp. The strongest peak of energy loss can lie far higher. Over 8 eV ε₁ often grazes zero, so the plasmon can be many eV wide, and another zero could have counted. Its energy hasn't been tested against measurement."], "structure": {"cell": {"a": 3.427, "c": 10.449}, "sites": [["Y", "1a", 0, 0, 0], ["Y", "2g", 0, 0, 0.3181], ["Ni", "2h", 0.5, 0.5, 0.1598], ["Au", "1d", 0.5, 0.5, 0.5]], "relaxed_in": "r²SCAN", "starting_structure": "a calculated one from the Alexandria database"}, "values": {"unscreened_plasma_energy_of_free_electrons_eV": 5.51, "least_unscreened_plasma_energy_over_polarisations_eV": 5.02, "polarisation_of_plasmon_and_onset": "across c", "lowest_plasmon_eV": 12.18, "interband_onset_eV": null, "reflectance_percent": {"450 nm": 38, "550 nm": 41, "633 nm": 45, "650 nm": 47}, "permittivity_at_633_nm": {"ε1": -1.9, "ε2": 8.2}, "interband_ε2": {"0.5 eV": 32, "0.75 eV": 19, "1 eV": 14, "1.25 eV": 13, "1.5 eV": 10, "2 eV": 8.1, "3 eV": 7.3, "5 eV": 9.7}, "plasmonic_quality_−ε1/ε2_at_633_nm": 0.23, "colour_CIELAB": {"L*": 70, "a*": 2, "b*": 4, "C*": 5}, "sunlight_absorbed_by_an_opaque_piece_percent": 41, "daylight_through_a_10_nm_film_percent": 44, "width_of_hyperbolic_range_eV": 0.0, "absorption_of_a_small_sphere_in_water_um2_per_um3": {"400 to 700 nm": 26, "700 to 1350 nm": 8.4}, "mean_interband_ε2_from_800_to_2500_nm": 16}, "ground_state": {"method": "r²SCAN", "program": "dft", "energy_above_hull_meV_per_atom": 65, "magnetic_order": "none"}, "notes_on_the_results": {"notes": ["The free electrons' plasma energy is 5.51 eV (5.7 across c and 5.0 along c). The plasmon is given for light polarised across c, where the crystal conducts best. That polarisation's ε₁ first rises through zero at 2.12 eV, but with an ε₂ of 9.0 that is too damped to count as a plasmon. The lowest zero that is sharp, or has little loss, is the plasmon at 12.18 eV.", "Up to 8 eV, the mean ε₂ of the transitions between bands has a local peak of 10 at 4.7 eV. For light polarised across c, the ε₂ of the transitions between bands is already over 1 at 0.3 eV, the lowest energy that is looked at, so no onset is given. A clear window, in which it stays under 1 just above the plasmon, is looked for only where the plasmon lies under 5 eV.", "At 633 nm, depending on the polarisation, it reflects 42% across c and 50% along c, a contrast of 8 points.", "Between 0.5 and 5 eV, a small sphere of it in water absorbs with its most prominent peak at 3.04 eV, where its cross-section for each volume is 32 μm² per μm³ and ε is 0.92 + 7.1i for the polarisation that absorbs most. By 5 eV that cross-section has risen further, to 52. The sphere's plasmon needs ε₁ near −3.5 and a small ε₂.", "From 2.13 eV to 2.48 eV, ε₁ is negative for one polarisation and positive for another, and that is the widest of several such stretches. But to count as hyperbolic it has to be larger in size than ε₂ in both, and no such range is 0.05 eV wide. Within that stretch it comes nearest at 2.41 eV, where ε is 0.66 + 9.4i across c and −0.58 + 7.7i along c."]}, "run_times": {"this_property": ["r²SCAN single point with independent-particle optics (6 atoms, 486 k-points, 109 bands, k·p interpolation between the k-points): 58 s on 4 vCPUs (AMD EPYC)."]}}